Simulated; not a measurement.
{"formula": "Ba3MgRe2N6", "space_group": "P-3m1", "property": "spin–orbit splittings at the band edges", "method": {"name": "r²SCAN with spin–orbit coupling", "program": "dft", "known_error": "In our tests on 11 semiconductors with no atom heavier than tellurium, r²SCAN's split-off energies were typically 5% under the measured ones (in Carrier and Wei, arXiv:cond-mat/0403409), while its gaps are usually too narrow, and its spin splittings have had only one test against measurement (Sakano et al., arXiv:1205.3005)."}, "notes": ["The bands, and so the gap, were made self-consistent with spin–orbit coupling, with no atom moved.", "The crystal has an inversion, which with time reversal keeps every level twofold, so no band's spins are split.", "The remaining notes are on the crystal's structure and ground state.", "The gap in r²SCAN is typically 20 to 30% too narrow, by our tests."], "structure": {"cell": {"a": 6.12, "c": 7.121}, "sites": [["Ba", "1a", 0, 0, 0], ["Ba", "2d", "1/3", "2/3", 0.3014], ["Mg", "1b", 0, 0, 0.5], ["Re", "2d", "1/3", "2/3", 0.7527], ["N", "6i", 0.1694, 0.8306, 0.697]], "relaxed_in": "r²SCAN", "starting_structure": "a calculated one from the Alexandria database"}, "values": {"r²SCAN_gap_without_the_coupling_eV": 1.48, "r²SCAN_gap_with_the_coupling_eV": 1.43, "valence_top_at": "Γ", "conduction_bottom_at": "A", "valence_spin_splitting_meV": 0, "valence_spin_splitting_coefficient_α_eV_Å": 0, "conduction_spin_splitting_meV": 0, "conduction_spin_splitting_coefficient_α_eV_Å": 0}, "ground_state": {"method": "r²SCAN", "program": "dft", "energy_above_hull_meV_per_atom": 0, "magnetic_order": "none"}, "notes_on_the_results": {"notes": ["Without the coupling, neither edge is a threefold level that lies clear of the other bands, so no split-off energy is given."]}, "run_times": {"this_property": ["r²SCAN+SOC single point with band energies (12 atoms, 4×4×4 k-mesh, with a search for the band edges over many further k-points): 17 s on 16 vCPUs (Intel Xeon)."]}}